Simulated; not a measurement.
{"formula": "ErZnSn2", "space_group": "P4/nmm", "property": "electric field gradients and quadrupole couplings", "method": {"name": "r²SCAN", "program": "our DFT code", "known_error": "In our tests on 74 crystals, 83 quadrupole couplings of various elements lay typically 10% from the measured ones, and within 25% four times in five, though small ones can be far off."}, "notes": ["The gradients are for atoms at rest. Vzz is the tensor's principal value of largest size. A coupling is the size of eQVzz/h, for the isotope's tabulated quadrupole moment Q (Stone, IAEA, INDC(NDS)-0833, 2021). A site's number counts its element's sites in the structure's order.", "Spin–orbit coupling is left out, which can move the gradients at and beside Sn. In our tests it moved some heavy elements' by next to nothing, and Bi's in Bi₂Se₃ by over half.", "In our tests on five metals of lanthanides with 4f in the core, each relaxed in both codes, our DFT code's and VASP's gradients at atoms other than the lanthanide and Pt differed by up to a quarter, and small ones and their asymmetries by more.", "Any hyperfine field from the 4f moments of Er is left out.", "The remaining notes are on the crystal's structure and ground state.", "Er is calculated as trivalent, with its 4f electrons held in the core, so their moment and levels are left out. Its PAW file is pslibrary's, regenerated with an added f projector that was set by agreement with VASP.", "r²SCAN puts grey tin, the reference for Sn, about 0.1 eV per atom too far below white tin, the metal (against the real difference in Mehl et al., arXiv:2010.07168). So a metal's formation energy can be about 0.1 eV too high for each Sn atom, as our fit to measured intermetallics also finds, with a wide scatter. That changes its energy above the hull only where elemental Sn is a competing phase.", "The ground state's values with spin–orbit coupling are our DFT code's without it, plus the changes that VASP finds in r²SCAN, since our DFT code can't add it with our PAW files that hold 4f electrons in the core."], "caution": "Some of these results are doubtful; see the notes after them.", "values": {"sites": {"Er": {"Vzz_1e21_V_per_m2": null}, "Zn": {"Vzz_1e21_V_per_m2": -1.61, "asymmetry": 0.0, "Vzz_axis": "along c", "isotope": "67Zn", "quadrupole_coupling_size_MHz": 4.75, "highest_NQR_line_MHz": 1.42}, "Sn1": {"Vzz_1e21_V_per_m2": -16.2, "asymmetry": 0.0}, "Sn2": {"Vzz_1e21_V_per_m2": 17.2, "asymmetry": 0.0}}}, "structure": {"origin_choice": 2, "cell": {"a": 4.309, "c": 9.774}, "sites": [["Er", "2c", 0.25, 0.25, 0.2494], ["Zn", "2a", 0.75, 0.25, 0], ["Sn", "2b", 0.75, 0.25, 0.5], ["Sn", "2c", 0.25, 0.25, 0.819]], "relaxed_in": "r²SCAN", "starting_structure": "a calculated one from the Open Quantum Materials Database"}, "ground_state": {"method": "r²SCAN", "program": "our DFT code", "energy_above_hull_meV_per_atom": 31, "magnetic_order_without_4f_moments": "none"}, "notes_on_the_results": {"notes": ["In 10²¹ V/m², Vzz comes out as +0.74 (asymmetry 0.00) at Er. That isn't given as a value, since the 4f electrons are frozen as a round shell, which leaves out their own gradient.", "At Sn1 and Sn2, a coarser mesh of k-points may change the gradient by up to a quarter, or by 0.04 × 10²¹ V/m² where it is small."]}, "run_times": {"this_property": ["Our DFT code, r²SCAN single point with electric field gradients (8 atoms, 2,250 k-points): 17 s on 16 vCPUs (AMD EPYC).", "Our DFT code, r²SCAN single point with electric field gradients (8 atoms, 1,024 k-points): 25 s on 4 vCPUs (AMD EPYC).", "Together these used 6.2 vCPU-minutes."]}}